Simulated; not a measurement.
{"formula": "Ca7TiN6", "space_group": "Ibam", "property": "effective masses", "method": {"name": "r²SCAN without spin–orbit coupling or phonons, as the bare bands' conductivity masses, averaged over each edge's carriers at 300 K", "program": "The DFT code and BoltzTraP2 26.3.1", "known_error": "In our tests against HSE06 with spin–orbit coupling, r²SCAN's mean masses were 8% off for the electrons of 12 semiconductors and 13% off for the holes of nine, which were mostly too light."}, "notes": ["A carrier's mass is the harmonic mean over directions.", "The distance to the next band is the least at one k-point, among the states within 0.1 eV of the edge.", "Coordinates of k are in the reciprocal axes of the conventional cell.", "The remaining notes are on the crystal's structure and ground state.", "The gap in r²SCAN is typically 20 to 30% too narrow, by our tests."], "structure": {"cell": {"a": 6.293, "b": 11.444, "c": 12.722}, "sites": [["Ca", "4a", 0, 0, 0.25], ["Ca", "8j", 0.2212, 0.0454, 0], ["Ca", "16k", 0.1264, 0.2779, 0.1258], ["Ti", "4b", 0.5, 0, 0.25], ["N", "8j", 0.1115, 0.8429, 0], ["N", "16k", 0.189, 0.3948, 0.3236]], "relaxed_in": "r²SCAN", "starting_structure": "a calculated one from the Materials Project"}, "values": {"electron_mass_mₑ": 0.56, "electron_masses_by_direction_mₑ": {"along c": 0.52, "along a": 0.58, "along b": 0.59}, "electron_density_of_states_mass_mₑ": 0.54, "effective_density_of_conduction_states_at_300_K_per_cm3": 1e+19, "conduction_bottom_at": "Γ", "distance_to_the_next_conduction_band_eV": 0.77, "hole_mass_mₑ": 2.1, "hole_masses_by_direction_mₑ": {"along c": 1.5, "along b": 2.2, "along a": 3.3}, "hole_density_of_states_mass_mₑ": 2.2, "effective_density_of_valence_states_at_300_K_per_cm3": 8.1e+19, "valence_top_at": "zone-boundary point k = (0, 0, 1)", "distance_to_the_next_valence_band_eV": 0.06}, "ground_state": {"method": "r²SCAN", "program": "dft", "energy_above_hull_meV_per_atom": 27, "magnetic_order": "none"}, "run_times": {"this_property": ["r²SCAN single point with band energies, 5 runs (28 atoms, 24 k-points): from 11 s (bands at 31 k-points) to 48 s (bands at 320 k-points) on 16 vCPUs (AMD EPYC), summing to 2.7 min.", "BoltzTraP2, band interpolation and Boltzmann transport (28 atoms, 9 bands, 283 irreducible k-points): 4 s on 4 vCPUs (Intel Xeon).", "Together these used 43 vCPU-minutes."]}}